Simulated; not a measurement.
{"film": "amorphous In–Zn oxide (In:Zn = 5:1)", "defect": "an oxygen vacancy", "series": "Oxygen vacancies in amorphous In–Zn oxide (In:Zn = 5:1), from site to site", "method": "Plane-wave PAW DFT in our DFT code, at the one k-point (¼, ¼, ¼) and at the film's own fixed lattice. r²SCAN found the structures, with the middle of a smooth cutoff at 330 eV in the searches and then at 540 eV. HSE06, DD-PBE0 and HISS are single points at those structures, at 510 eV. DD-PBE0 has 1/ε∞ = 0.244 of exact exchange, by the film's calculated ε∞, and HISS is a double range-separated hybrid. An even number of electrons was relaxed without spin, and then tested for a lower magnetic state in r²SCAN, but in the hybrids only at saddles with a narrow gap. \"HSE06, relaxed\" is no single point, but has each structure converged again in HSE06. At each charge DFT relaxed starting structures about the site, and for a full shell that stayed there a learned potential proposed more. The lowest form at the site was taken, which needn't be the lowest in the cell. Where hops were searched, it then settled, step by step, into any lower minimum that it reaches with its electrons kept, either over less than 0.2 eV or, if that minimum is no hop away, by a way no higher than its lowest hop. Values are for the settled form unless they say otherwise. A vacancy lies at that O site of the perfect film which is left over when all O are matched to those by the least movement, so it can move while trapped electrons stay on some of the same metals. An ionised one often settles at another site, and its main level then includes that move. Annealing, which wasn't done, would let an ionised one find lower sites and the glass close up further about it, and so raise its levels. A formation energy has the Fermi level at the conduction edge, counts O from ½O₂ and H from ½H₂ at rest, and has Kumagai and Oba's correction for a charge's images. A level (q/q′) is the Fermi level at which those charges tie. Levels are counted from the same method's conduction edge in the perfect cell, with its atoms at rest, so a negative one is in the gap and a positive one in the band. That edge is at Γ, from a 2×2×2 mesh. Electrons that spread over more than a quarter of the atoms are the band's, and give no value. Atoms' shares and charges, lengths and harmonic wavenumbers are r²SCAN's. A free energy adds the ideal gas and three modes for each atom that comes or goes, and no other change in the film's vibrations or edges. To see whether the glass itself had relaxed, each full shell's form was undone, with any missing O put back in the best of up to 25 holes. A form one hop away wasn't, and may include such a gain. It's the end of one of the lowest few hops, and others may end lower. In, Ga and Zn count as bonded to O within 2.65, 2.35 and 2.5 Å, and to H within 2.45, 2.2 and 2.25. A bond to O is broken or made if it passes that by 0.15 Å on both sides. Coordinates are in Å from the O, the vacant site, the H or the middle of two H.", "film's_making": "The film is modelled by 7 cubic, periodic and stoichiometric cells of 174 atoms, with no surface and no hydrogen of their own. A learned potential cooled each from a melt, at 30 K/ps from 1,900 to 700 K, at no pressure. Most compositions were cooled more slowly, but those like this one then tend to crystallise. 1 more of this film's cells was dropped for beginning to crystallise. r²SCAN relaxed the cells to zero pressure, though a cube keeps a shear stress of about 1 GPa, and aged them: it put a vacancy (neutral, and +2) or a proton at each O, or a hydride beside each metal atom, relaxed, undid that and relaxed again, and kept any form that was over 0.04 eV lower with no O–O or metal–metal bond. A wider search can still find lower ones. A sputtered or ALD film isn't made so, and its structure may differ.", "known_errors": "At 34 sites r²SCAN's search was repeated with twice the effort and another seed. Of their 60 forms, 49 kept their energy within 0.05 eV. Seven came out lower, by up to 0.4 eV (about 30% of r²SCAN's gap), and four higher, by up to 0.75. Forms in five compositions were relaxed again in cells eight times as large, in r²SCAN at the lower cutoff and with no new search. Some bare vacancies then gave their electrons to the band, and fell by 0.4 to 1.5 eV (30% of r²SCAN's gap or more), so the small cell can hold forms that a film wouldn't. They were all three neutral ones whose filled level lay within 0.3 eV of the conduction edge, three of 13 from there to 0.7, and seven of nine at +1 within 0.6, but none of 13 deeper forms. With electrons kept at the defect, 39 levels moved by 0.05 eV (root mean square; 4% of that gap), and 81 formation energies by 0.06, but 20 others, in which more than five atoms move over 0.5 Å, by 0.18 (15%). At the same structures, 16 r²SCAN levels differed in VASP by 0.04 eV, and 40 formation energies by 0.07 (root mean squares; 3 and 5% of the gap). From each method's conduction edge, 29 levels lay on average 0.57 eV higher in r²SCAN than in the RPA with G₀W₀'s edge, and 0.40 higher in HSE06 (19 and 14% of G₀W₀'s gap). DD-PBE0's and HISS's differed from the RPA's by 2 and 5% of it (root mean squares), though their gaps are 17% wider. Where the ionised vacancy barely stays at its site, how far it settles depends on the search. ", "lab_check": "We found no measured thermodynamic level or formation energy of this defect in an amorphous film, so those and their trends with composition are unchecked. In crystalline ZnO, each method makes the vacancy deep, with no stable +1 charge, as is observed. Its filled level's depth there was 32% (1.0 eV) less than its absorption peak's energy in HSE06, which misses our bar of 0.8 eV, and 9 to 11% less in DD-PBE0 and HISS. With no bar set, 53 neutral vacancies' filled levels in amorphous InGaZnO₄ were compared with the mean optical depths of states in two sorts of transistor, which were put down to vacancies only by comparison with DFT. On average HSE06's were 17 and 31% too shallow, DD-PBE0's 36 and 13% too deep, and HISS's within 15%. HSE06's gap of amorphous InGaZnO₄ is 21% under measured ones, and DD-PBE0's and HISS's are 8 to 9% over.", "cell": {"atoms": "In60 Zn12 O102", "side_Å": 13.24, "film's_density_g/cm³": 6.63}, "site": "cell 3, site 164 (In2Zn), an O that was chosen at random, apart from its cell's others", "that_O_in_the_perfect_film": {"its_metals_(and_how_many_O_each_has)": "Zn at 1.93 Å (5 O), In at 2.10 Å (5 O), In at 2.14 Å (6 O)", "Bader_charge_e": -1.29, "electron's_potential_energy_over_the_mean_at_O_eV": 0.74, "atoms_within_3.5_Å_xyz": "O 0.00 0.00 0.00; Zn 1.53 0.33 -1.13; In -0.64 1.81 0.83; In -0.75 -1.74 -0.99; O 1.11 -1.86 -1.91; O -2.02 -1.97 0.70; O 2.16 -1.09 1.67; O -1.78 2.23 -0.92; O -1.67 -0.57 -2.52; O 0.88 1.55 -2.53; O 2.57 1.73 0.07; O 0.68 1.70 2.52; Zn 2.24 -2.20 -0.12; In -0.28 -2.45 2.08; In -1.19 1.57 -2.77; O 0.51 -3.37 0.36; In 2.66 0.89 1.99; O 3.28 -0.71 -0.96"}, "cell's_gap_eV": {"r²SCAN": 0.94, "HSE06": 1.91, "DD-PBE0": 2.54, "HISS": 2.8, "HSE06, relaxed": 2.0}, "calculated_static_permittivity_in_the_correction": 15.4, "charges": [{"charge": "+2", "starting_structures": "29", "film's_change": {"furthest_move": "In by 0.76 Å", "move_over_0.5_Å": "1 In and 1 O", "bonds_broken": "1 In–O", "bonds_made": "1 In–O"}, "atoms_within_3.5_Å_xyz": "Zn 1.80 0.20 -1.46; In -0.79 -2.09 -1.21; O 1.87 -1.09 1.60; O -1.88 -1.91 0.60; O 1.13 -1.74 -1.88; O -1.81 2.07 -0.76; In -0.88 2.51 1.07; O 0.54 1.66 2.36; O 2.54 1.62 -0.01; O -1.66 -0.62 -2.45; O 0.86 1.47 -2.52; Zn 2.24 -2.26 -0.11; In -0.24 -2.46 2.05; In 2.49 0.90 1.96; In -1.20 1.51 -2.68; O 0.51 -3.41 0.29", "formation_energy_eV": {"r²SCAN": 1.78, "HSE06": 1.82, "DD-PBE0": 2.39, "HISS": 2.81, "HSE06, relaxed": 1.87}, "of_which_the_images'_correction_in_r²SCAN_eV": 0.32}, {"charge": "+1", "starting_structures": "3, of which 3 gave electrons to the conduction band", "no_form": "r²SCAN found none here, and the hybrids weren't tried."}, {"charge": "0", "starting_structures": "32, of which 19 gave electrons to the conduction band", "trapped_electrons": {"of_the_highest_filled_level": "In with 3 O has 21% (and gains 0.77 e), In with 4 O has 11% (and gains 0.32 e)", "closest_of_those_metals": "In–In at 3.05 Å, against 4.00 in the perfect film"}, "film's_change": {"furthest_move": "In by 0.96 Å", "move_over_0.5_Å": "1 In", "bonds_broken": "2 In–O"}, "atoms_within_3.5_Å_xyz": "In -0.66 -0.83 -0.64; In -0.61 1.86 0.81; Zn 1.75 0.32 -1.33; O 1.04 -1.68 -1.72; O -1.94 -1.92 0.66; O 2.12 -1.05 1.64; O -1.75 2.24 -0.96; O -1.65 -0.43 -2.50; O 0.69 1.65 2.47; O 2.56 1.67 0.03; O 0.87 1.56 -2.54; Zn 2.23 -2.22 -0.06; In -0.35 -2.67 2.08; In 2.72 0.91 2.00", "trapped_electrons'_Kohn–Sham_level_eV": {"r²SCAN": -0.33, "HSE06": -0.83, "DD-PBE0": -1.43, "HISS": -1.32, "HSE06, relaxed": -0.94}, "formation_energy_eV": {"r²SCAN": 3.54, "HSE06": 3.27, "DD-PBE0": 3.29, "HISS": 3.7, "HSE06, relaxed": 3.28}}], "level_(+2/0)_from_the_conduction_edge_eV": {"r²SCAN": 0.88, "HSE06": 0.72, "DD-PBE0": 0.45, "HISS": 0.45, "HSE06, relaxed": 0.71}, "stable_charge_at_the_conduction_edge,_before_any_hop": {"r²SCAN": "+2", "HSE06": "+2", "DD-PBE0": "+2", "HISS": "+2", "HSE06, relaxed": "+2"}, "those_methods_agree_on_it": true, "notes": ["At charge 0, r²SCAN's search found a way under 0.2 eV high on which it gives electrons to the conduction band."], "note_on_the_runs": "A run of rough relaxations has up to four, with the time of all and the steps of the longest.", "run_times": ["rough r²SCAN relaxations of a search, in our DFT code, 20 runs (173 to 174 atoms): 47 to 342 s each on 8 vCPUs (AMD EPYC, Intel Xeon).", "relaxations with a learned potential, and not DFT, 2 runs (173 atoms): 4 s each on one shared H100.", "r²SCAN relaxation and single point, in our DFT code, 3 runs (173 to 174 atoms): 160 to 207 s each on 8 vCPUs (AMD EPYC).", "single points in HSE06, DD-PBE0, HISS, with the search for lower states, in our DFT code, 3 runs (173 to 174 atoms): 41 to 49 s each on one H100.", "HSE06 relaxation and single point, in our DFT code, 3 runs (173 to 174 atoms): 23 to 29 s each on one H100.", "rough r²SCAN relaxations of a search, in our DFT code, 3 runs (173 atoms): 130 to 265 s each on 4 vCPUs (AMD EPYC).", "the molecule O₂ in each method, in our DFT code (2 atoms): 76 s on one H200.", "r²SCAN force constants by finite differences, in our DFT code (174 atoms): 181 s on 8 vCPUs (AMD EPYC).", "single points in r²SCAN, HSE06, DD-PBE0, HISS, with the search for lower states, in our DFT code (174 atoms): 148 s on one H100.", "single points in HSE06, with the search for lower states, in our DFT code (174 atoms): 44 s on one H100."]}